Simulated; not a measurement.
{"formula": "RbNaPtS2", "space_group": "Cmc2_1", "property": "orbital make-up of the electronic states", "method": {"name": "r²SCAN, with Löwdin's projections of the states", "program": "our DFT code", "known_error": "In our tests on 61 crystals, our DFT code and VASP agreed within 0.05 eV on a centre and 1 point on a share nine times in ten, but another choice of orbitals often changes a share by 10 to 60% of itself, and typically moves a centre by 0.1 eV, or by 0.3 for an early metal's d and 0.7 for a metal's p."}, "notes": ["Our DFT code projects the states on free atoms' orbitals, made orthogonal by Löwdin's method, and our own script averages over energy, so counts and shares are approximate.", "A shell's centre is the mean energy of the middle 80% of its filled states, over all its element's atoms, and its marks are the means around their 10% and 90% points. Its count includes its share of the bonds, so a formally empty shell has one too.", "Energies are from the valence-band top, and states are counted down to −12 eV, or −17 for Rb 4p and S 3p. A shell may have gaps between its marks, so its centre is a mean and needn't be a level. Weight in a distant band can pull a mark far out, and the centre too.", "The shares of the highest filled and the lowest empty state are means over any states that are degenerate with them. Those within 0.3 eV can differ, since a flatter band nearby can outweigh that state.", "The rest of the states lies in shells that aren't named, such as most elements' outer s, or in no orbital, as between the atoms. Most metals' empty p shells aren't projected on, so their neighbours' counts and shares take in part of that weight.", "These states are calculated without spin–orbit coupling, which would split Pt 5d and Rb 4p.", "The remaining notes are on the crystal's structure and ground state.", "The gap in r²SCAN is typically 20 to 30% too narrow, by our tests."], "structure": {"cell": {"a": 3.626, "b": 11.325, "c": 11.67}, "sites": [["Rb", "4a", 0, 0.1684, 0], ["Na", "4a", 0, 0.4308, 0.2148], ["Pt", "4a", 0, 0.137, 0.3271], ["S", "4a", 0, 0.2761, 0.7262], ["S", "4a", 0, 0.4467, 0.9296]], "relaxed_in": "r²SCAN", "starting_structure": "a calculated one, made by putting other elements into a structure from the Materials Project or the Crystallography Open Database and relaxing it with the learned potential PET-OMat"}, "values": {"filled_shells": {"Rb 4p": {"electrons_per_atom": 6.0, "centre_eV": -11.02, "lower_mark_eV": -11.5, "upper_mark_eV": -10.8}, "Pt 5d": {"electrons_per_atom": 8.7, "centre_eV": -2.75, "lower_mark_eV": -5.2, "upper_mark_eV": -0.8}, "S 3p": {"electrons_per_atom": 4.9, "centre_eV": -2.99, "lower_mark_eV": -5.5, "upper_mark_eV": -0.8}}, "shares_within_0.3_eV_of_the_valence_band_top_percent": {"S 3p": 53, "Pt 5d": 43, "the rest": 5}, "shares_within_0.3_eV_of_the_conduction_band_bottom_percent": {"S 3p": 39, "Pt 5d": 35, "the rest": 26}, "shares_of_the_highest_filled_state_percent": {"S 3p": 57, "Pt 5d": 40, "the rest": 3}, "shares_of_the_lowest_empty_state_percent": {"Pt 5d": 36, "S 3p": 34, "the rest": 30}}, "ground_state": {"method": "r²SCAN", "program": "our DFT code", "energy_above_hull_meV_per_atom": 32, "magnetic_order": "none"}, "notes_on_the_results": {"notes": ["The highest energy at which Rb 4p holds most of the states is −10.64 eV, and the next band begins 4.40 eV above that."]}, "run_times": {"this_property": ["Our DFT code, r²SCAN single point with density of states (10 atoms, 147 k-points, 1,280-point k-mesh for the density of states): 67 s on 16 vCPUs (Intel Xeon)."]}}